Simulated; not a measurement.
{"formula": "La5Y3Se8", "space_group": "R-3m", "property": "Bader charges", "method": {"name": "r²SCAN+rVV10, with Bader's analysis of the density", "program": "our DFT code", "known_error": "In our tests on over 100 crystals, our DFT code's and VASP's mean charges of an element differed by 0.01 e in the median, and by about 0.3 e at most, in perchlorates, where our DFT code's match a calculation with all the electrons."}, "notes": ["Sites are numbered by element in the order of the structure's list, and are given only where an element's atoms differ by 0.05 e or more.", "A Bader charge is not an oxidation state: in a salt it's usually smaller, and in an alloy it also counts how the atoms share the space.", "Our own script averages the atoms' charges, and gives any maximum of the density on a bond between two like atoms of a non-metal or metalloid to those atoms.", "Electrons between the atoms, as in an electride, count as an atom's unless the density has a maximum there."], "structure": {"cell": {"a": 8.382, "c": 20.805}, "sites": [["La", "3a", 0, 0, 0], ["La", "3b", 0, 0, 0.5], ["La", "9d", 0.5, 0, 0.5], ["Y", "9e", 0.5, 0, 0], ["Se", "6c", 0, 0, 0.2565], ["Se", "18h", 0.1621, 0.8379, 0.5879]], "relaxed_in": "r²SCAN+rVV10", "starting_structure": "a calculated one from the Alexandria database"}, "values": {"mean_charges_e": {"La": 1.48, "Y": 1.75, "Se": -1.58}, "charges_of_unlike_sites_e": {"La1": 1.53, "La2": 1.51, "La3": 1.46}, "mean_basin_volumes_Å3": {"La": 23.4, "Y": 16.3, "Se": 32.0}}, "ground_state": {"method": "r²SCAN+rVV10", "program": "our DFT code", "energy_above_hull_meV_per_atom": 8, "magnetic_order": "none"}, "run_times": {"this_property": ["Our DFT code, r²SCAN+rVV10 single point with Bader charges (16 atoms, 6×6×6 k-mesh): 24 s on 16 vCPUs (AMD EPYC)."]}}